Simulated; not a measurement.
{"formula": "SrLuCuS3", "space_group": "Cmcm", "property": "point defect", "of": {"defect": "N on S's site", "site": ["S", "4c", 0, 0.9256, 0.25]}, "method": {"name": "r²SCAN supercell at one k-point, searched from several starting structures in PBEsol, corrected for its size, and set against HSE06's band edges", "program": "VASP 6.6.1, with our DFT code for the band edges and the permittivity, and pydefect 0.10.1 for the correction", "known_error": "Twenty-four acceptors' levels were 0.26 eV from measured ones on average, and mostly too deep, and localised holes were up to 0.8 eV too deep; formation energies were 0.5 eV off for Schottky and Frenkel pairs, nearly all in halides, and a like calculation of neutral oxygen vacancies was 0.8 eV off."}, "notes": ["Charges from +1 to −1 were calculated, in a supercell of 60 atoms whose images lie 10.0 Å apart. There, at one mean-value k-point, away from Γ, VASP relaxed eleven defect structures with PBEsol, and then, with r²SCAN, the best at each charge that the defect held. A relaxation stops, often at its first step in the second functional, once it is predicted to gain under 4 meV more in the first or 8 meV in the second, and that gain is counted. One that runs out of steps may have up to 50 meV left. The size correction (after Kumagai and Oba) uses a static permittivity of 11.7 to 17.7 by axis. Of two sites it is on the one that is lowest at a charge of −1, by 0.18 eV in PBEsol. Its other charges were started only there, and on another site its levels may differ.", "N₂ is taken as no richer than at 1000 K and 1 bar, and all else is at 0 K.", "Only the nearest neighbours are listed, so longer bonds may be left out.", "The remaining notes are on the crystal's structure and ground state.", "r²SCAN puts Cu's and Ag's filled d levels too high, so such a compound's gap is typically 0.6 to 1.1 eV too narrow, and can close."], "caution": "Some of these results are doubtful; see the notes after them.", "structure": {"cell": {"a": 3.889, "b": 12.977, "c": 10.01}, "sites": [["Sr", "4c", 0, 0.2518, 0.25], ["Lu", "4a", 0, 0, 0], ["Cu", "4c", 0, 0.5283, 0.25], ["S", "4c", 0, 0.9256, 0.25], ["S", "8f", 0, 0.3653, 0.5648]], "relaxed_in": "r²SCAN", "starting_structure": "a measured one from the Crystallography Open Database"}, "values": {"host_band_gap_eV": 2.27, "stable_charges": [0, -1], "further_charges_may_be_stable": true, "transition_levels": [{"charges": "0/-1", "above_valence_band_eV": 0.46, "below_conduction_band_eV": 1.8, "kind": "hole localised at the defect"}], "formation_energy_with_fermi_level_at_valence_band_top_eV": {"+1": 3.96, "0": 3.12, "-1": 3.59}, "formation_energy_with_fermi_level_in_mid_gap_eV": 2.45, "growth_for_these_energies": {"favours_the_defect": "most", "chemical_potentials_from_elements_at_0_K_eV": {"N": -1.03, "S": -1.23}, "in_equilibrium_with": ["elemental Cu", "N₂ gas at 1000 K and 1 bar", "solid SrS from the Materials Project", "solid SrLu₂S₄ from the Materials Project"]}, "unpaired_electrons": {"0": 1, "-1": 0}}, "ground_state": {"method": "r²SCAN", "program": "our DFT code", "energy_above_hull_meV_per_atom": 0, "magnetic_order": "none"}, "notes_on_the_results": {"notes": ["Aligned by the mean electrostatic potential, HSE06's valence-band top lies 0.62 eV below r²SCAN's, and its conduction-band bottom 0.08 eV above r²SCAN's, whose gap is 1.56 eV with the supercell's settings. Unless it is said below, a deep level stays put while those edges move, so its depth changes by that edge's shift.", "At the level (0/−1) the hole is localised on and around one Cu (one with 1 N and 3 S neighbours). Its energy is taken from the orbital that it empties, in the distorted cell with that orbital filled, since r²SCAN would spread it out, and moves with the valence-band top from r²SCAN to HSE06. In our tests holes that spread this far over their neighbours came out 0.2 to 0.3 eV too deep in a cell of the usual size. It isn't known whether the defect can turn positive, since no starting structure put a second hole into the first one's distortion.", "At a charge of −1, it has 2 Cu at 2.15 Å, 2 Lu at 2.28 Å and 2 Sr at 2.79 Å, where S had 2 Cu at 2.36 Å, 2 Lu at 2.68 Å and 2 Sr at 2.98 Å. At a charge of 0 the defect has the localised hole. 28% of its orbital is on one Cu, with 27% on another Cu and 20% on one N nearby. The first Cu's bond to N, of 2.14 Å, shortens by 0.17 Å, and its 3 bonds to S, of 2.33 to 2.43 Å, change by between −0.04 and +0.06 Å.", "The following capture's numbers are only for information, and aren't settled, since the carrier is loosely trapped, and in GaN such a one's emission came out 0.8 eV too low. At a charge of 0 the defect can capture an electron from the conduction-band bottom, which frees 1.80 eV. The atoms then move, by 3.9 amu^½ Å in mass-weighted distance, and give 0.58 eV to phonons, so the emission peaks at 1.23 eV. Of that relaxation, 0.18 eV is the correction for the cell's size, mostly for the ions' polarisation beyond it. The motion and its forces are only those within the cell. By the forces that set off that motion, the phonons' mean energy is 26 meV, and so the Huang–Rhys factor is 23. That makes the band 0.29 eV wide at half its height in the cold, and 0.42 eV at 300 K. The two states' parabolas cross 0.65 eV up, which is the classical barrier to capture without light. Any error in HSE06's gap passes into these energies.", "The remaining notes are on the crystal's structure and ground state.", "An estimate puts this formula's other structure higher. It rests on a stored DFT result in our DFT code's r²SCAN+rVV10, shifted by a fit to the scale of our DFT code's r²SCAN. Only the shift depends on a structure that a learned potential relaxed."]}, "run_times": {"this_property": ["Our DFT code, r²SCAN single point (12 atoms, 48 k-points): 11 s on 4 vCPUs (Intel Xeon).", "Our DFT code, HSE06 single point (12 atoms, 48 k-points): 44 s on 16 vCPUs (AMD EPYC).", "Our DFT code, r²SCAN single point with band energies (12 atoms, 96 k-points, bands at 4 k-points): 18 s on 4 vCPUs (Intel Xeon).", "Our DFT code, r²SCAN DFPT Γ-point phonons, permittivity and Born charges with their ground state (12 atoms, 81 k-points, further k-points of its own for the field's response): 51 s on 16 vCPUs (AMD EPYC).", "pydefect, finite-size charge corrections, 13 runs: 2 to 4 s each on 4 vCPUs (Intel Xeon), summing to 34 s.", "Its runs, timed or not, include those on the perfect crystal, and any on an element, but not those behind its hull of competing phases."]}}